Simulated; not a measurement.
{"formula": "Sr3W2O9", "space_group": "C2/c", "property": "thermal expansion", "method": {"name": "the quasi-harmonic approximation to first order (Grüneisen's relation), by finite displacements in r²SCAN", "program": "The DFT code for the forces and stresses, with our own scripts for the phonons and their sums", "known_error": "In our test of r²SCAN on 31 insulators without moments, mostly simple and all bonded in three dimensions, which left out unsettled results, the mean coefficient near 300 K was typically 9% from the measured one, and nine in ten were within 20%."}, "notes": ["Wavevectors q are in the reciprocal axes of the conventional cell.", "The values leave out spin–orbit coupling.", "The remaining notes are on the crystal's structure and ground state.", "The measured crystal that matches it was made under high pressure, and may be only metastable at normal pressure.", "In a wide-gap oxide of Ti, V, Nb, Ta, Mo or W, the gap in r²SCAN is typically 0 to 15% below the measured edge of absorption, by our tests."], "structure": {"cell": {"a": 9.666, "b": 5.585, "c": 13.778, "beta": 103.15}, "sites": [["Sr", "4e", 0, 0.2405, 0.25], ["Sr", "8f", 0.1036, 0.2517, 0.5629], ["W", "8f", 0.1988, 0.259, 0.844], ["O", "4e", 0, 0.7472, 0.25], ["O", "8f", 0.1163, 0.2061, 0.0906], ["O", "8f", 0.1202, 0.4829, 0.9124], ["O", "8f", 0.158, 0.0075, 0.4061], ["O", "8f", 0.2441, 0.4295, 0.2614]], "relaxed_in": "r²SCAN", "starting_structure": "a measured one from the Crystallography Open Database"}, "values": {"mean_linear_expansion_at_300_K_1e-6_per_K": null}, "ground_state": {"method": "r²SCAN", "program": "dft", "energy_above_hull_meV_per_atom": 20, "magnetic_order": "none"}, "notes_on_the_results": {"notes": ["The expansion isn't settled, since its modes vary too much over the zone: a set of wavevectors and a finer one give mean linear coefficients of 12.0 and 10.8 × 10⁻⁶/K, and differ by up to 4.9 in one direction. Also, its modes vary so much over the zone that these wavevectors don't stand for them, to judge by the learned potentials PET-MAD and PET-OMat, on structures that the potentials relaxed and DFT didn't. The numbers that follow may be far off, and aren't counted as results. The phonons are frozen waves at 3 special wavevectors, in supercells of up to 56 atoms, with the crystal pulled and pushed by up to 0.8%. As a check, a set that samples the zone more coarsely (one special wavevector, in a supercell of 56 atoms) gives a mean coefficient of 12.0 × 10⁻⁶/K and a mean Grüneisen parameter of 1.47, both at 300 K. In one direction the two sets' coefficients differ by up to 4.9 × 10⁻⁶/K. Both sets were chosen from the lattice alone, since none of the learned potentials could guide the choice.", "At 300 K the mean linear coefficient is 10.8 × 10⁻⁶/K: 6.5 along a, 4.6 along b and 23.6 along c. The mean coefficient is 7.4 at 100 K, 9.9 at 200 K, 11.3 at 400 K, 11.6 at 500 K and 11.9 at 700 K. By 1000 K its length in one direction has changed by over 1.7%, beyond which this first-order theory isn't trusted. At face value, and if the crystal stays solid, it gives 12.0 at 1000 K, 12.1 at 1300 K and an average of 11.7 from 300 to 1000 K, which isn't counted as a result. The modes and the stiffness are kept as at 0 K, so above 300 K a real crystal's coefficient usually rises further than these do.", "At 300 K the coefficient is the mean Grüneisen parameter, 1.33, times the heat capacity, 2.50 J/(K cm³), over three times the bulk modulus, 102.3 GPa by Reuss's bound, all at the volume that zero-point motion gives at 0 K. The first two multiply to the thermal pressure coefficient, by which the pressure rises at fixed volume: 3.32 MPa/K. The full quasi-harmonic approximation, which lets the crystal soften as it swells, gives 12.3 × 10⁻⁶/K, and in insulators tends to overshoot. Here the full approximation takes each frequency as a straight line in the strain. In our test on seven cubic crystals, a fifth to a third of its rise over the first-order value came from that simplification.", "The lowest third of the modes, at 107 cm⁻¹ on average and with 53% of their kinetic energy on Sr, have a Grüneisen parameter of 2.15, and add 7.3 × 10⁻⁶/K to the mean coefficient. For the middle third (267 cm⁻¹, 76% on O) those are 0.87 and 2.6, and for the highest (622 cm⁻¹, 95% on O) 0.54 and 1.0. In the coarser set of wavevectors the parameters differ from these by up to 0.26, and the frequencies by up to 2%. Modes with a negative Grüneisen parameter cancel 2% of what the rest adds. In the coarser set that share is 0%.", "In so low a symmetry the expansion's principal directions needn't be the cell's axes. The three principal coefficients are 3.8, 4.6 and 24.0 × 10⁻⁶/K at 300 K. The lowest lies at 21° to a, 90° to b and 82° to c, and the highest at 69° to a, 90° to b and 8° to c. At that rate β changes by +0.55° for each 1000 K.", "Zero-point motion changes the static crystal's volume by +0.55%, and warming to 300 K by a further +0.69%, which makes 13.09 Å³ per atom. That takes the bulk modulus from the static crystal's 106.9 GPa to 96.2. The heat capacity at 300 K is 19.6 J/(K·mol of atoms) at constant volume, and 19.8 at constant pressure.", "The calculated modes' frequencies follow, in cm⁻¹ at the volume of 0 K, with each one's Grüneisen parameter under an even pressure in brackets. At q = (0, 0, 1/2), which stands for 25.0% of the zone: 2 × 27 (0.90), 2 × 32 (2.28), 2 × 60 (0.35), 2 × 64 (0.28), 2 × 87 (−3.29), 2 × 103 (3.65), 2 × 110 (2.31), 2 × 114 (2.06), 2 × 117 (1.28), 2 × 135 (2.57), 2 × 138 (2.92), 2 × 147 (1.53), 2 × 149 (1.59), 2 × 153 (1.99), 2 × 157 (1.53), 2 × 158 (1.89), 2 × 167 (0.73), 2 × 177 (0.48), 2 × 189 (0.41), 2 × 211 (0.72), 2 × 221 (0.50), 2 × 269 (0.46), 2 × 274 (−0.24), 2 × 304 (0.05), 2 × 305 (0.56), 2 × 314 (0.07), 2 × 380 (0.90), 2 × 382 (0.86), 2 × 406 (0.28), 2 × 427 (0.66), 2 × 436 (0.76), 2 × 455 (0.45), 2 × 455 (0.40), 2 × 573 (0.73), 2 × 585 (0.00), 2 × 701 (0.99), 2 × 712 (1.04), 2 × 726 (0.22), 2 × 738 (0.15), 2 × 770 (0.52), 2 × 878 (0.39), 2 × 894 (0.52). At q = (1/2, 1/2, 1/2), which stands for 50.0% of the zone: 43 (5.55), 61 (6.33), 67 (3.94), 71 (5.36), 82 (1.77), 82 (1.57), 87 (0.97), 89 (1.98), 89 (2.72), 93 (1.25), 94 (1.54), 96 (0.87), 99 (2.10), 99 (2.40), 106 (1.35), 112 (3.33), 114 (1.98), 124 (2.16), 125 (2.09), 128 (1.37), 131 (2.41), 141 (0.96), 144 (2.50), 144 (2.32), 151 (2.36), 154 (1.84), 154 (1.87), 160 (2.81), 167 (2.69), 176 (2.04), 180 (1.66), 183 (1.03), 200 (0.83), 203 (0.78), 214 (1.44), 225 (1.60), 229 (1.08), 234 (1.12), 245 (1.48), 251 (0.75), 251 (0.69), 259 (−0.29), 266 (0.94), 274 (0.71), 291 (0.24), 301 (1.32), 311 (0.87), 314 (0.51), 325 (−0.06), 326 (1.01), 349 (0.54), 357 (0.55), 358 (0.95), 364 (0.05), 378 (0.90), 392 (0.74), 400 (0.93), 407 (0.71), 413 (0.58), 420 (0.40), 423 (0.60), 427 (0.72), 434 (0.36), 435 (0.37), 470 (0.57), 478 (0.58), 566 (0.69), 567 (0.62), 581 (0.16), 593 (0.34), 595 (0.49), 627 (0.63), 703 (0.94), 715 (1.03), 726 (0.23), 736 (0.35), 769 (0.75), 786 (0.38), 806 (0.81), 831 (0.32), 868 (0.41), 869 (0.43), 875 (0.47), 875 (0.35). At q = (1, 0, 1/2), which stands for 25.0% of the zone: 2 × 59 (7.01), 2 × 69 (1.72), 2 × 76 (3.49), 2 × 88 (2.31), 2 × 90 (1.39), 2 × 97 (2.03), 2 × 107 (0.04), 2 × 112 (2.34), 2 × 124 (1.74), 2 × 127 (1.61), 2 × 133 (2.86), 2 × 149 (2.19), 2 × 156 (2.82), 2 × 162 (1.66), 2 × 165 (2.65), 2 × 185 (1.22), 2 × 203 (−0.24), 2 × 216 (0.94), 2 × 229 (0.88), 2 × 248 (1.39), 2 × 250 (1.38), 2 × 261 (0.30), 2 × 306 (0.40), 2 × 308 (0.33), 2 × 329 (0.57), 2 × 355 (0.66), 2 × 362 (0.29), 2 × 393 (0.68), 2 × 404 (0.54), 2 × 411 (0.58), 2 × 423 (0.73), 2 × 438 (0.21), 2 × 474 (0.78), 2 × 569 (0.89), 2 × 578 (0.09), 2 × 620 (0.52), 2 × 715 (0.65), 2 × 736 (0.41), 2 × 777 (0.44), 2 × 816 (0.58), 2 × 869 (0.44), 2 × 871 (0.53).", "In DFT the crystal has no imaginary mode at the wavevectors that were calculated for these numbers, at the volume that it has at rest. It is stable throughout the zone in the learned potentials PET-MAD and PET-OMat, on structures that the potentials relaxed and DFT didn't. Left out are defects, melting and other changes of phase, and any anharmonicity beyond the modes' shift with strain.", "A separate calculation of its harmonic spectrum, by frozen waves, found no imaginary mode at its own wavevectors."]}, "run_times": {"this_property": ["The learned potential PET-OMAD, relaxation, and quasi-harmonic phonons in supercells (28-atom unit cell): 3.0 min on 16 vCPUs (Intel Xeon).", "The learned potential PET-MAD, relaxation, and quasi-harmonic phonons in supercells (28-atom unit cell): 8.0 min on 16 vCPUs (AMD EPYC).", "The learned potential PET-OMat, relaxation, and quasi-harmonic phonons in supercells (28-atom unit cell): 5.6 min on 16 vCPUs (AMD EPYC).", "r²SCAN single point, 1080 runs: from 7 s (28 atoms, 72 k-points) to 48 s (56 atoms, 25 k-points) on 16 vCPUs, summing to 7.3 h.", "Together these used 122 vCPU-hours."]}}